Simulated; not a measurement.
{"title": "On fluorinated bixbyite Y₂O₃(111), with 3.1 F per nm², HCl hands one Cl to one Y atom, and leaves with one of the surface's halogen atoms", "sort": "barrier of a ligand exchange", "process": "A model of a step in thermal atomic layer etching. Materials and reagents are varied systematically, so this pair needn't be a known or workable etch.", "equation": "F* + HCl → Cl* + HF", "notation": "A star marks what is bound to the surface. Each gas is the one written molecule, though some would condense or form dimers, as those of Al and Ga do strongly.", "surface": "fluorinated bixbyite Y₂O₃(111), with 3.1 F per nm². The reacting atom is one of the top Y atoms, chosen for its bonds to F. It starts with 3 O and 3 F as neighbours, of which no F is terminal. Only paths that hand the ligand to that atom were searched.", "series": [{"series": "On fluorides and fluorinated surfaces, HCl hands one Cl to a metal atom, and leaves with one of the surface's halogen atoms", "what_changes": "the surface", "here": "fluorinated bixbyite Y₂O₃(111), with 3.1 F per nm²"}, {"series": "On fluorinated bixbyite Y₂O₃(111), with 3.1 F per nm², a reagent hands one Cl to one Y atom, and leaves with one of the surface's halogen atoms", "what_changes": "the reagent", "here": "HCl"}, {"series": "On fluorinated bixbyite Y₂O₃(111), with 3.1 F per nm², HL hands one L to one Y atom, and leaves with one of the surface's halogen atoms", "what_changes": "the ligand L", "here": "Cl"}], "method": {"slab": "The slab was cut from the bulk crystal, with 3 trilayers, of which the lowest is held. Some of the top layer's O were each exchanged for two F, at places that were sought with the learned potential PET-MAD and ranked in r²SCAN+rVV10. Its back has the same ending, which is held too. For this record DFT relaxed all but the 43 held atoms of the slab's 126 (Y₄₈O₆₆F₁₂), in a periodic cell of 14.97 by 14.97 Å at 120° (1.94 nm²) that is 25 Å high.", "dft": "Plane-wave PAW DFT, with a cutoff of 570 eV (around which the plane waves fade out), the Γ point alone, Gaussian smearing of 0.02 eV and a dipole correction. Each gas is one molecule in a box, at the same cutoff. Structures were converged on r²SCAN+rVV10's own forces, to 0.03 eV/Å unless a doubt says otherwise, by our optimiser, in which a learned potential only chooses the next point. Each energy is then a single point with a search for lower electronic states, magnetic ones included. The values in HSE06-D3(BJ), rev-vdW-DF2, RPBE and ωB97M-V are such single points on r²SCAN+rVV10's structures, and not those methods' own minima or saddles. RPBE has no dispersion term, so can put a state that dispersion binds, as it does a large adsorbed molecule, far too high.", "search": "Paths were searched with the potential PET-MAD (PET-MAD-S 1.6, learned from r²SCAN without spin), with D3(BJ) added. From 12 choices of reacting atoms it relaxed 192 poses with the bonds half made, tried to climb from 10 of them to saddles, and drove the bonds from 20 other starts, and found 12 paths, repeats included. The choices were of these sorts: H goes to a bridging F of the same Y atom; H goes to a bridging F that isn't bonded to that Y atom. 3 of the lowest paths were then tried in DFT. The record gives one that runs downhill from the gas if there is one, and otherwise the lowest, preferring those without side reactions. A lower path, or another reaction altogether, may exist. Any barrier between the gas and the path's start wasn't searched for in DFT. Where a path's products lie above its saddle, it was ranked mostly by their energy in the potential.", "zero_point_terms": "They are harmonic, from the vibrations of 13 atoms at and around the reacting bonds, with all the others held.", "warnings": "The optimiser's points go through the program's interface for dynamics, which can warn of a trajectory's energy whenever the search jumps to an unrelated structure. A real change of electronic state at a given structure shows against its single point, and is then listed as a doubt."}, "known_errors": ["This sort missed our check against the temperatures at which chlorosilanes begin to exchange Cl for F on fluoride powders, which tests only an order. Over 14 cases, the path's highest point over the free reagent in r²SCAN+rVV10 put 16 of 22 like pairs (73%) in the measured order, where the mark was 75% and chance gives 50%. No other reagent or sort of surface was tested. Si(CH₃)₄, which doesn't react, lay above SiCl₄ on 5 of the 5 fluorides that have both values, where the mark was 5 of 6. No single step's measured barrier was found.", "A search with twice the effort and another seed led DFT to a highest saddle or a product over 0.1 eV lower in 8 of 28 repeated cases (by up to 1.19 eV), and to another sort of outcome in 3. On bare oxides alone, it found a lower one in 4 of 7. A finer k-mesh changed 14 cases' energies by 0.003 eV on average (0.4% of their mean size), and by at most 0.01.", "Molecules and crystals passed our check of the changes between like cases, against measured or tabulated enthalpies, which include the vibrations that these energies lack. r²SCAN+rVV10's mean errors, with their shares of the enthalpies' mean size, were 0.17 eV (5%) for 19 sublimations of halides, 0.10 eV (9%) for 13 gaseous dimers and adducts, 0.31 eV (33%) for 9 gas reactions that each exchange two to four F for Cl (half of it from InF₃ alone) and 0.33 eV (35%) for 4 reactions that form gaseous acetylacetonates. In the first two groups its values mostly lie above the enthalpies. On r²SCAN+rVV10's structures the four shares were 4, 8, 50 and 52% in HSE06-D3(BJ); 11, 10, 39 and 46% in rev-vdW-DF2; 43, 42, 41 and 53% in RPBE; 4, 5, 35 and 24% in ωB97M-V.", "Energies are electronic ones, extrapolated to no smearing, with no zero-point, thermal or entropy terms and no spin–orbit coupling. They hold for this slab and coverage, and the slab's size wasn't varied for this case.", "No deeper bound state was searched for in this case."], "doubts": ["Some of these results are doubtful; see the notes after them."], "reacting_bonds": {"site_and_mechanism": "H goes to a bridging F that isn't bonded to that Y atom", "bonds_to_form": ["Cl128–Y102", "H127–F124"], "bonds_to_break": ["H127–Cl128"]}, "outcome": "No saddle was found on this path, and the barrier is unknown. A rough scan of the bonds' lengths rose 0.81 eV above both the path's start and the products apart.", "values": [{"quantity": "barrier", "definition": "No saddle was found, in r²SCAN+rVV10. The other methods didn't test that.", "eV": null}, {"quantity": "reaction energy", "definition": "The energy of the products apart less that of the reactants apart. It's negative where the step releases energy. The surface after was relaxed from this path's end, and may not be in its lowest form.", "eV": {"r²SCAN+rVV10": -0.4, "HSE06-D3(BJ)": -0.58, "rev-vdW-DF2": -0.33, "RPBE": -0.19, "ωB97M-V": -0.44}, "agreement": "The slab's 4 methods with dispersion agree on the sign, and span 0.25 eV, or 62% of r²SCAN+rVV10's value. RPBE, without dispersion, has the same sign as r²SCAN+rVV10.", "zero_point_term_to_add_eV": {"r²SCAN+rVV10": 0.06}}], "notes": ["Once the gas had left, the ligand moved to another atom, from Y102 to Y103, Y109 and Y98.", "DFT also converged a saddle of a proposed path, at +0.12 eV from the reactants apart, which isn't on the path that is given."], "states": {"about": "All of these are r²SCAN+rVV10's, unless a key names another method. An atom's number is its place in the cell, and a bonded neighbour is any atom within about 1.3 times the sum of the covalent radii, which at a saddle can be a mere contact. Energies count from the surface before the step, with any arriving gas far away. Stiff vibrations are the harmonic ones above 1300 cm⁻¹, of the atoms around the reacting bonds alone. A slab's gap and edges are those of the whole thin slab at its k-points, surface states and underside included, so they aren't the material's own. Where a molecule has no bound empty level, its LUMO is a state of its box. The dipole is the whole cell's, and is positive where its positive end is on top.", "in_order": [{"state": "the surface before the step", "is": "a minimum", "bonded_neighbours_Å": {"Y102": "O86 2.19, O85 2.19, O84 2.19, F121 2.33, F123 2.33, F122 2.33", "F124": "Y109 2.34, Y103 2.40, Y98 2.85"}, "bader_charges_e": {"Y102": 2.26, "F124": -0.86}, "gap_eV": {"r²SCAN+rVV10": 4.25, "HSE06-D3(BJ)": 5.17}, "band_edges_from_the_vacuum_eV": {"r²SCAN+rVV10": {"highest_filled": -6.06, "lowest_empty": -1.8}, "HSE06-D3(BJ)": {"highest_filled": -6.75, "lowest_empty": -1.59}}, "dipole_e_Å": 0.07}, {"state": "the arriving gas", "is": "a molecule of HCl", "lengths_Å": {"H127–Cl128": 1.28}, "stiff_vibrations_per_cm": [2969], "bonded_neighbours_Å": {"H127": "Cl128 1.28", "Cl128": "H127 1.28"}, "bader_charges_e": {"H127": 0.29, "Cl128": -0.29}, "homo_lumo_gap_eV": {"r²SCAN+rVV10": 7.77, "HSE06-D3(BJ)": 8.29}}, {"state": "the path's start", "is": "a minimum", "energy_eV": -1.18, "lengths_Å": {"Cl128–Y102": 5.99, "H127–F124": 0.98, "H127–Cl128": 1.88}, "stiff_vibrations_per_cm": [2981], "bonded_neighbours_Å": {"Y102": "O84 2.18, O85 2.18, O86 2.20, F122 2.32, F123 2.32, F121 2.33", "F124": "H127 0.98, Y98 2.43", "H127": "F124 0.98", "Cl128": "Y109 2.86, Y103 2.91"}, "bader_charges_e": {"Y102": 2.25, "F124": -0.78, "H127": 0.7, "Cl128": -0.78, "sum over the atoms from the gas": -0.07}, "gap_eV": {"r²SCAN+rVV10": 4.31, "HSE06-D3(BJ)": 5.22}, "dipole_e_Å": -0.15, "other_bonds_since_the_reactants": "Y103–Cl128 and Y109–Cl128 formed, and Y103–F124 and Y109–F124 parted"}, {"state": "the path's end", "is": "no minimum, but the point to which the atoms were dragged", "energy_eV": 0.34, "lengths_Å": {"Cl128–Y102": 3.22, "H127–F124": 0.98, "H127–Cl128": 1.98}, "other_bonds_since_the_reactants": "Y109–Cl128 formed, and Y98–F124 and Y103–F124 parted"}, {"state": "the surface after the step", "is": "a minimum", "lengths_Å": {"Cl128–Y102": 5.9}, "bonded_neighbours_Å": {"Y102": "O84 2.18, O85 2.19, O86 2.19, F123 2.32, F122 2.32, F121 2.33", "Cl128": "Y109 2.82, Y103 2.92, Y98 3.04"}, "bader_charges_e": {"Y102": 2.26, "Cl128": -0.82}, "gap_eV": {"r²SCAN+rVV10": 4.28, "HSE06-D3(BJ)": 5.2}, "band_edges_from_the_vacuum_eV": {"r²SCAN+rVV10": {"highest_filled": -6.23, "lowest_empty": -1.95}, "HSE06-D3(BJ)": {"highest_filled": -6.93, "lowest_empty": -1.73}}, "dipole_e_Å": -0.12, "other_bonds_since_the_reactants": "Y98–Cl128, Y103–Cl128 and Y109–Cl128 formed"}, {"state": "the leaving gas", "is": "a molecule of HF", "lengths_Å": {"H127–F124": 0.92}, "stiff_vibrations_per_cm": [4093], "bonded_neighbours_Å": {"F124": "H127 0.92", "H127": "F124 0.92"}, "bader_charges_e": {"F124": -0.72, "H127": 0.72}, "homo_lumo_gap_eV": {"r²SCAN+rVV10": 9.74, "HSE06-D3(BJ)": 10.74}}]}, "structures": {"about": "Positions in Å of the reacting groups and the atoms that hold them, with the vacuum along +z. The minima and saddles are r²SCAN+rVV10's. The slab is periodic in its plane, so two bonded atoms may be printed a cell apart.", "the path's start": "O84 9.13 14.05 12.32; O85 7.61 10.98 12.32; O86 5.73 13.84 12.31; Y98 2.17 9.53 13.12; Y102 7.50 12.95 13.25; Y103 0.03 12.98 13.37; Y109 3.91 13.16 13.51; F121 7.43 14.99 14.39; F122 9.27 11.99 14.40; F123 5.77 11.91 14.39; F124 1.39 9.57 15.43; H127 1.53 10.52 15.62; Cl128 1.97 12.34 15.45", "the surface after the step": "O84 9.14 14.06 12.32; O85 7.62 10.98 12.32; O86 5.73 13.85 12.32; Y98 2.18 9.61 13.13; Y102 7.50 12.96 13.25; Y103 15.00 12.94 13.39; Y109 3.90 13.14 13.52; F121 7.43 14.99 14.39; F122 9.27 11.99 14.40; F123 5.78 11.91 14.39; Cl128 2.05 11.84 15.20"}, "notes_on_the_results": {"doubts": ["The path's start is a minimum at -1.18 eV in r²SCAN+rVV10, in which H127–Cl128 parted already. No saddle was located for that, and the path covers only the way on from there.", "Another proposed path, which might be lower, came to nothing in DFT. It reacted in another way first.", "One of the potential's lowest adsorbed complexes reacted as DFT relaxed it, by this step or another, so there may be a way with no barrier."]}, "run_times": ["search for a molecule's low forms with the learned potential OrbMol-v2, 2 runs (2 atoms): 9 to 16 s each on 8 vCPUs (AMD EPYC).", "search for the step's paths with the learned potential PET-MAD and D3(BJ) (128 atoms): 3,368 s on 16 vCPUs (AMD EPYC).", "r²SCAN+rVV10 relaxation, with the learned potential PET-MAD choosing the steps, 7 runs (126 to 128 atoms): 58 to 340 s each on 16 vCPUs (AMD EPYC, AMD EPYC 9755, Intel Xeon, Intel Xeon 6975P-C).", "r²SCAN+rVV10 single point, with a search for lower electronic states, 9 runs (126 to 128 atoms): 122 to 240 s each on 16 vCPUs (AMD EPYC, AMD EPYC 9755, Intel Xeon 6975P-C).", "r²SCAN+rVV10 relaxation of a molecule in the DFT code, with the learned potential PET-MAD choosing the steps, 3 runs (2 atoms): 9 to 15 s each on 8 vCPUs (AMD EPYC).", "r²SCAN+rVV10 single point of a molecule in the DFT code, with a search for lower electronic states, 5 runs (2 atoms): 14 to 37 s each on 8 vCPUs (AMD EPYC, AMD EPYC 9755).", "r²SCAN+rVV10 search for saddles and their ends in the DFT code, with the learned potential PET-MAD choosing the steps (128 atoms): 11,094 s on 16 vCPUs (Intel Xeon).", "rev-vdW-DF2 single point of a molecule in the DFT code, with a search for lower electronic states, 4 runs (2 atoms): 14 to 21 s each on 8 vCPUs (AMD EPYC).", "RPBE single point of a molecule in the DFT code, with a search for lower electronic states, 4 runs (2 atoms): 8 to 9 s each on 8 vCPUs (AMD EPYC).", "HSE06-D3(BJ) single point of a molecule in the DFT code, with a search for lower electronic states, 4 runs (2 atoms): 13 to 19 s each on 8 vCPUs (AMD EPYC).", "ωB97M-V single point of a molecule in the DFT code, with a search for lower electronic states, 4 runs (2 atoms): 36 to 66 s each on 8 vCPUs (AMD EPYC).", "rev-vdW-DF2 single point, with a search for lower electronic states, 3 runs (126 atoms): 57 to 110 s each on 16 vCPUs (AMD EPYC, Intel Xeon 6975P-C).", "RPBE single point, with a search for lower electronic states, 3 runs (126 atoms): 55 to 89 s each on 16 vCPUs (AMD EPYC, Intel Xeon).", "HSE06-D3(BJ) single point, with a search for lower electronic states (126 atoms): 781 s on 16 vCPUs (AMD EPYC 9755).", "ωB97M-V single point, with a search for lower electronic states (126 atoms): 2,552 s on 16 vCPUs (Intel Xeon 6975P-C).", "rev-vdW-DF2 single points on 2 structures in the DFT code, with a search for lower electronic states (128 atoms): 226 s on 16 vCPUs (Intel Xeon 6975P-C).", "RPBE single points on 2 structures in the DFT code, with a search for lower electronic states (128 atoms): 144 s on 16 vCPUs (Intel Xeon 6975P-C).", "HSE06-D3(BJ) single points on 2 structures in the DFT code, with a search for lower electronic states (128 atoms): 43 s on one H100.", "ωB97M-V single points on 2 structures in the DFT code, with a search for lower electronic states (128 atoms): 128 s on one H100.", "r²SCAN+rVV10 force constants by finite differences in the DFT code, 3 runs (126 to 128 atoms): 1,406 to 1,971 s each on 16 vCPUs (AMD EPYC 9755, Intel Xeon 6975P-C).", "r²SCAN+rVV10 force constants by finite differences in the DFT code, 2 runs (2 atoms): 25 to 41 s each on 8 vCPUs (AMD EPYC).", "HSE06-D3(BJ) single point, with a search for lower electronic states, 2 runs (126 atoms): 20 to 28 s each on one H200.", "ωB97M-V single point, with a search for lower electronic states, 2 runs (126 atoms): 46 to 61 s each on one H200.", "search for low forms with the learned potential PET-MAD and D3(BJ) (126 atoms): 1,256 s on 16 vCPUs (AMD EPYC).", "r²SCAN+rVV10 relaxation of a molecule in the DFT code, with the learned potential OrbMol-v2 choosing the steps, 2 runs (2 atoms): 12 to 13 s each on 16 vCPUs (AMD EPYC)."]}